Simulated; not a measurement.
{"formula": "K3Se2S", "space_group": "P-62m", "property": "spin–orbit splittings at the band edges", "method": {"name": "r²SCAN with spin–orbit coupling", "program": "dft", "known_error": "In our tests on 11 semiconductors with no atom heavier than tellurium, r²SCAN's split-off energies were typically 5% under the measured ones (in Carrier and Wei, arXiv:cond-mat/0403409), while its gaps are usually too narrow, and its spin splittings have had only one test against measurement (Sakano et al., arXiv:1205.3005)."}, "notes": ["The bands, and so the gap, were made self-consistent with spin–orbit coupling, with no atom moved."], "caution": "The crystal's structure or ground state is in some doubt; see the notes after the results.", "structure": {"cell": {"a": 8.679, "c": 5.96}, "sites": [["K", "3f", 0.3006, 0, 0], ["K", "3g", 0.654, 0, 0.5], ["Se", "4h", "1/3", "2/3", 0.2026], ["S", "2e", 0, 0, 0.3213]], "relaxed_in": "r²SCAN+rVV10", "starting_structure": "a calculated one from the Open Quantum Materials Database"}, "values": {"r²SCAN_gap_without_the_coupling_eV": 1.06, "r²SCAN_gap_with_the_coupling_eV": 0.95, "valence_top_at": "Γ", "conduction_bottom_at": "A", "valence_spin_splitting_meV": 0, "valence_spin_splitting_coefficient_α_eV_Å": "under 0.05", "conduction_spin_splitting_meV": 0, "conduction_spin_splitting_coefficient_α_eV_Å": "under 0.05"}, "ground_state": {"method": "r²SCAN+rVV10", "program": "dft", "energy_above_hull_meV_per_atom": 0, "magnetic_order": "none"}, "notes_on_the_results": {"notes": ["Without the coupling, neither edge is a threefold level that lies clear of the other bands, so no split-off energy is given.", "Spins at the valence edge: the band's two branches lie within 1 meV of each other. Near Γ they have no splitting that is linear in k, or one with a coefficient under 0.05 eV Å.", "Spins at the conduction edge: the band's two branches lie within 1 meV of each other. Near A they have no splitting that is linear in k, or one with a coefficient under 0.05 eV Å.", "The remaining notes are on the crystal's structure and ground state.", "At its size, the gap in r²SCAN+rVV10 is typically 20 to 40% too narrow, by our tests, and can be under half the real one."]}, "run_times": {"this_property": ["r²SCAN single point, 2 runs (12 atoms): 15 s (36 k-points) and 33 s (175 k-points) on 4 vCPUs (Intel Xeon).", "r²SCAN single point with band energies, 2 runs (12 atoms, 36 k-points): 20 s (bands at 12 k-points) and 41 s (bands at 45 k-points) on 4 vCPUs (Intel Xeon).", "r²SCAN+SOC single point with band energies (12 atoms, 36 k-points, with a search for the band edges over many further k-points): 39 s on 16 vCPUs (Intel Xeon).", "Together these used 18 vCPU-minutes."]}}